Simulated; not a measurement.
{"formula": "BaLa2Cr2TiO9", "space_group": "Cmmm", "property": "surface energy and band edges", "of": {"face": "(1 3 0)", "terminations": ["BaLa2O3, with Cr2TiO6 at 1.96 Å beneath it as cut", "Cr2TiO6, with BaLa2O3 at 1.96 Å beneath it as cut"]}, "method": {"name": "r²SCAN+U (U = 1 eV on Cr and 1.4 eV on Ti) on a slab", "program": "dft"}, "notes": ["The cut breaks 17.4 La–O (2.57 to 2.83 Å), 8.7 Ba–O (2.79 to 2.88 Å), 4.3 Cr–O (1.95 to 1.98 Å) and 2.2 Ti–O (1.95 Å) bonds per nm², for the two new faces together.", "The slab's two sides differ, so its energy and stress are their means, and any pair of numbers is in the order of the terminations.", "With a U, the d or f electrons at a face may have several states, and no other was sought.", "The slab is bare and stoichiometric. A learned potential (PET-OMat) chose its cut.", "The remaining notes are on the crystal's structure and ground state.", "In our tests on oxides, the gap in r²SCAN with a U missed measured ones by 0.5 eV on average, and was about as often too wide as too narrow.", "r²SCAN+U can choose the wrong magnetic order, or give one to a crystal that really has none."], "caution": "Some of these results are doubtful; see the notes after them.", "structure": {"cell": {"a": 5.571, "b": 16.546, "c": 3.916}, "sites": [["Ba", "2a", 0, 0, 0], ["La", "4i", 0, 0.329, 0], ["Cr", "4j", 0, 0.1672, 0.5], ["Ti", "2c", 0.5, 0, 0.5], ["O", "2b", 0.5, 0, 0], ["O", "4f", 0.25, 0.25, 0.5], ["O", "4i", 0, 0.1738, 0], ["O", "8q", 0.2375, 0.4135, 0.5]], "relaxed_in": "r²SCAN+U (U = 1 eV on Cr and 1.4 eV on Ti)", "starting_structure": "a calculated one from the Materials Project", "slab": {"atoms": 150, "thickness_A": 19.6, "surface_cell": {"a": 7.83, "b": 11.76, "gamma": 90.0}}}, "values": {"mean_surface_energy_J_per_m2": null, "ionisation_energy_eV": null, "electron_affinity_eV": null}, "ground_state": {"method": "r²SCAN+U", "program": "dft", "energy_above_hull_meV_per_atom": 19, "magnetic_order": "antiferromagnetic"}, "notes_on_the_results": {"notes": ["As cut, the slab has an electric field inside, from a polar cut or from charge that passes between its sides, and it wasn't relaxed. Another termination of this face needn't have one. Such a field tilts a slab's levels, and makes its energy depend on its thickness. So its figures are unreliable, and none is given as a value."], "on_the_method": {"known_error": "None applies, since it gives no value."}}, "run_times": {"this_property": ["The learned potential PET-OMat, first guess at the structure, which DFT may not use (30 atoms): 11 s on 4 vCPUs (AMD EPYC).", "The learned potential PET-OMat, screening and relaxations of candidate slabs, 8 runs: from 11 s (at most 96 atoms) to 8.4 min (at most 200 atoms, 7 faces) on 16 vCPUs, summing to 25 min.", "r²SCAN+U single point, 26 runs (spin-polarised): from 13 s (30 atoms, 42 k-points) to 27 min (90 atoms, 100 k-points, cell with vacuum) on 16 vCPUs, summing to 2.1 h.", "r²SCAN+U single point, 5 runs (spin-polarised, cell with vacuum): from 21 min (150 atoms, 30 k-points) to 50 min (180 atoms, 28 k-points) on 32 vCPUs (AMD EPYC), summing to 2.7 h.", "r²SCAN+U relaxation in a fixed cell, 6 runs (spin-polarised, cell with vacuum): from 98 s (60 atoms, 6 k-points, 8 steps) to 12 min (180 atoms, 4 k-points, 8 steps) on 16 vCPUs (AMD EPYC), summing to 25 min.", "r²SCAN+U single point with band energies, 4 runs (spin-polarised): from 15 s (30 atoms, 36 k-points, bands at 1 k-point) to 19 min (180 atoms, 6 k-points, bands at 17 k-points, cell with vacuum) on 16 vCPUs (AMD EPYC), summing to 27 min.", "HSE06 single point with band energies (30 atoms, 36 k-points, bands at 1 k-point, spin-polarised): 91 s on 16 vCPUs (AMD EPYC).", "HSE06 single point, 3 runs (spin-polarised, cell with vacuum): from 2.7 min (60 atoms, 4 k-points) to 6.1 min (120 atoms, 2 k-points) on 16 vCPUs (AMD EPYC), summing to 12 min.", "Together these used 144 vCPU-hours.", "These runs were for 8 cuts of its faces together."]}}